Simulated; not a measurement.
{"formula": "Cr2Ir3Zn", "space_group": "P4/mmm", "property": "magnetic moments under pressure", "method": {"name": "r²SCAN, from cells of slightly less and more volume with the shape and atoms relaxed, at 0 K", "program": "dft", "known_error": "In our tests of r²SCAN on three strongly magnetic metals, the net moment's fall with pressure was within 12% of the measured one in two of them, but three times too small in YFe₂, and in 29 crystals whose d ln m/d ln V was 1 or more, another meta-GGA found no magnetic order in half, and typically differed by a factor of two in the rest."}, "notes": ["r²SCAN can give V, Cr or Mn moments that are too large, or that the real metal lacks, and may then make it far too soft. In one test, on ten metals in which a third or more of the atoms were of those elements and had at least 1 μB, three bulk moduli were 24 to 43% below the measured ones, and the rest within 18%.", "The values leave out spin–orbit coupling.", "The remaining notes are on the crystal's structure and ground state.", "r²SCAN puts the magnetic metals Cr, Fe and Co too low in energy beside many of their compounds, so one that has been made can seem unstable, most of all where that element is among its competing phases.", "r²SCAN can give a metal moments that are too large, or that the real one lacks, and can choose the wrong order."], "structure": {"cell": {"a": 2.754, "c": 10.744}, "sites": [["Cr", "2g", 0, 0, 0.1701], ["Ir", "1c", 0.5, 0.5, 0], ["Ir", "2h", 0.5, 0.5, 0.3301], ["Zn", "1b", 0, 0, 0.5]], "relaxed_in": "r²SCAN", "starting_structure": "a calculated one from the Alexandria database"}, "values": {"log_moment_slope_with_log_volume": 1.69, "hydrostatic_bulk_modulus_GPa": 231}, "ground_state": {"method": "r²SCAN", "program": "dft", "energy_above_hull_meV_per_atom": 18, "magnetic_order": "antiferromagnetic"}, "notes_on_the_results": {"notes": ["With 2% less and more volume (steps of 0.02 in ln V), and the shape and atoms relaxed, in the same magnetic order, the pressure changes by +4.85 and −4.39 GPa, which is a bulk modulus of 231 GPa. Each 1% of volume changes a by 0.30% and c by 0.39%.", "The integral of the spin density's size, which is 0.96 μB per atom, changes by −3.43% when squeezed and by +3.34% when stretched, so d ln m/d ln V is 1.69."]}, "run_times": {"this_property": ["r²SCAN relaxation in a fixed cell, 5 runs (12 atoms, 675 k-points, spin-polarised): from 17 s (1 step) to 27 s (3 steps) on 16 vCPUs (AMD EPYC), summing to 1.9 min."]}}